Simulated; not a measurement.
{"formula": "La3Ir2Ga4", "space_group": "C2/m", "property": "relaxed structure and formation energy", "method": {"name": "r²SCAN", "program": "dft", "known_error": "On alloys and other crystals with few anions or none in our tests, it missed measured formation enthalpies by 0.05 eV per atom and volumes by 1.5% on average. Its competing phases and elements may have used any of our builds. Put on one zero, their energies agreed within 0.13 meV per atom in nine of ten, but about one magnetic run in fifty ended in another state."}, "notes": ["A learned potential took the relaxation's first steps, and DFT finished it. No distortion of lower symmetry was looked for, except any that an order of spins or orbitals brings, so the crystal may be unstable against one.", "The values with spin–orbit coupling rest on a further run, with no atom moved. All the others leave it out.", "The hull is built from a list of measured and predicted phases of these elements, in the same method. Most of those were relaxed by a learned potential and then loosely by DFT, which in a few left the potential's cell as it was.", "In our tests the cohesive energies of 22 transition metals missed by 0.4 eV per atom on average, and a compound carries its elements' errors in proportion.", "The states at the Fermi level are averaged over about 0.1 eV.", "A label such as La1 counts that element's sites, in the structure's order.", "The formation energy is relative to double hcp La, fcc Ir and α-Ga.", "Our list of phases has no other structure of this formula, so none was compared."], "values": {"formation_energy_eV_per_atom": -0.799, "energy_above_hull_meV_per_atom": 42, "cohesive_energy_eV_per_atom": 4.95, "band_gap_eV": 0.0, "states_at_fermi_level_per_eV_per_atom": 0.62, "unenhanced_sommerfeld_coefficient_mJ_per_K2_per_mol_of_atoms": 1.46, "density_g_per_cm3": 8.82, "volume_Å3_per_atom": 22.59, "magnetic_order": "none", "formation_energy_with_spin_orbit_eV_per_atom": -0.792, "band_gap_with_spin_orbit_eV": 0.0, "states_at_fermi_level_with_spin_orbit_per_eV_per_atom": 0.67, "dimensions_of_bonding": 3, "is_polar": false, "nearest_neighbours_Å": {"Ga–Ga": 2.55, "Ir–Ga": 2.55, "La–Ga": 3.08, "La–Ir": 3.1}, "neighbours": {"La1": "8 Ga (2 at 3.08, 2 at 3.31 and 4 at 3.36 Å), 4 Ir at 3.13 Å and 2 La at 4.00 Å", "La2": "4 Ir (2 at 3.10, 1 at 3.11 and 1 at 3.70 Å), 8 Ga at 3.16 to 3.61 Å and 3 La (2 at 3.97 and 1 at 4.00 Å)", "Ir": "3 Ga (2 at 2.55 and 1 at 2.57 Å) and 6 La (5 at 3.10 to 3.13 and 1 at 3.70 Å)", "Ga1": "2 Ir at 2.55 Å, 1 Ga at 2.69 Å and 6 La at 3.08 to 3.35 Å", "Ga2": "2 Ga at 2.55 Å, 1 Ir at 2.57 Å and 6 La at 3.16 to 3.61 Å [1 more Ga at 3.53 Å]"}, "lowest_mixture_of_other_formulas": [{"formula": "LaIrGa", "space_group": "Pnma", "share_of_atoms": 0.667, "formation_energy_eV_per_atom": -0.853, "structure_is_by_analogy": true}, {"formula": "LaGa2", "space_group": "P6/mmm", "share_of_atoms": 0.333, "formation_energy_eV_per_atom": -0.819, "structure_is_from": "the Materials Project"}], "energy_above_that_mixture_meV_per_atom": 42}, "structure": {"cell": {"a": 11.559, "b": 4.232, "c": 8.752, "beta": 108.22}, "sites": [["La", "2a", 0, 0, 0], ["La", "4i", 0.3173, 0, 0.3557], ["Ir", "4i", 0.389, 0, 0.7295], ["Ga", "4i", 0.029, 0, 0.3626], ["Ga", "4i", 0.2635, 0, 0.9261]], "relaxed_in": "r²SCAN", "before_relaxation": {"source": "a calculated one from the Alexandria database", "space_group": "C2/m", "cell": {"a": 11.509, "b": 4.281, "c": 8.816, "beta": 109.68}, "sites": [["La", "2a", 0, 0, 0], ["La", "4i", 0.3162, 0, 0.3592], ["Ir", "4i", 0.3902, 0, 0.7298], ["Ga", "4i", 0.0238, 0, 0.3589], ["Ga", "4i", 0.2612, 0, 0.9228]]}}, "notes_on_the_results": {"notes": ["No lower state came from starting with parallel or opposed spins."]}, "run_times": {"relaxation_and_ground_state": ["The learned potential PET-MAD, first guess at the structure, which DFT may not use (9 atoms): 11 s on 4 vCPUs (AMD EPYC).", "r²SCAN single point, 4 runs (9 atoms): from 14 s (200 k-points, light settings) to 18 s (60 k-points, spin-polarised) on 4 vCPUs (AMD EPYC), summing to 62 s.", "r²SCAN single point, 9 runs: from 9 s (9 atoms, 180 k-points, spin-polarised, light settings) to 20 s (18 atoms, 96 k-points, spin-polarised, light settings) on 16 vCPUs (AMD EPYC), summing to 2.1 min.", "r²SCAN relaxation (9 atoms, 240 k-points, 6 steps): 17 s on 16 vCPUs (AMD EPYC).", "r²SCAN single point with band energies (9 atoms, 240 k-points, bands at 314 k-points): 18 s on 16 vCPUs (AMD EPYC).", "r²SCAN single point with density of states (9 atoms, 135 k-points, 1,080-point k-mesh for the density of states): 14 s on 16 vCPUs (AMD EPYC).", "r²SCAN+SOC single point with density of states (9 atoms, 135 k-points, 1,080-point k-mesh for the density of states): 52 s on 16 vCPUs (AMD EPYC).", "Together these used 65 vCPU-minutes."]}}